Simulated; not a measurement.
{"formula": "InSe3", "space_group": "P1", "property": "point defect", "of": {"defect": "F on Se's site", "site": ["Se", "1a", 0.5559, 0.9015, 0.8641]}, "method": {"name": "DD-RSH-CAM supercell at one k-point, with the atoms held where r²SCAN+rVV10 left them after a search in PBEsol, and corrected for its size", "program": "VASP 6.6.1, with our DFT code for the band gap and the permittivities, and pydefect 0.10.1 for the correction", "known_error": "Seventeen donors' levels were 0.19 eV from measured ones on average, but the six deeper than 0.1 eV were 0.4 off and the worst 1.7."}, "notes": ["Only the nearest neighbours are listed, so longer bonds may be left out."], "caution": "The crystal's structure or ground state is in some doubt; see the notes after the results.", "structure": {"cell": {"a": 4.102, "b": 7.622, "c": 8.078, "alpha": 67.22, "beta": 84, "gamma": 81}, "sites": [["In", "1a", 0, 0, 0], ["In", "1a", 0.4339, 0.4613, 0.7293], ["Se", "1a", 0.2597, 0.8247, 0.5396], ["Se", "1a", 0.4144, 0.5359, 0.2465], ["Se", "1a", 0.4706, 0.2672, 0.5252], ["Se", "1a", 0.5559, 0.9015, 0.8641], ["Se", "1a", 0.9059, 0.3609, 0.9621], ["Se", "1a", 0.9793, 0.7258, 0.347]], "relaxed_in": "r²SCAN+rVV10", "starting_structure": "a calculated one from the Alexandria database"}, "values": {"host_band_gap_eV": 1.59, "stable_charges": [1, -1], "transition_levels": [{"charges": "+1/-1", "above_valence_band_eV": 0.79, "below_conduction_band_eV": 0.79}]}, "ground_state": {"method": "r²SCAN+rVV10", "program": "our DFT code", "energy_above_hull_meV_per_atom": 85, "magnetic_order": "none"}, "notes_on_the_results": {"notes": ["Charges from +1 to −1 were calculated, in a supercell of 48 atoms whose images lie 10.9 Å apart. There, at one mean-value k-point, away from Γ, VASP relaxed 13 defect structures with PBEsol, and then, with r²SCAN+rVV10, the best at each charge that the defect held. A relaxation stops, often at its first step in the second functional, once it is predicted to gain under 4 meV more in the first or 8 meV in the second, and that gain is counted. One that runs out of steps may have up to 50 meV left. The size correction (after Kumagai and Oba) uses a static permittivity of 8.7 to 19.7 by axis. Of three sites it is on the one that is lowest at a charge of +1, by 0.75 and 1.06 eV in PBEsol. Its other charges were started only there, and on another site its levels may differ. Of the six sites that Se has, only three were calculated.", "VASP then ran DD-RSH-CAM on three of the defect's structures and on the perfect cell, with the atoms held. Those are the states that were stable in r²SCAN or might become so, and the hybrid hasn't tested any other charge. The valence-band top is the perfect cell's highest level, moved by r²SCAN's step from its k-point to the true top, and the gap of 1.6 eV is DD-RSH-CAM's by our DFT code. DD-RSH-CAM's share of exact exchange falls from 100% at short range to 12% at long range, which is the inverse of the crystal's electronic permittivity, and is half way between at 0.4 Å.", "As the Fermi level rises through the gap, the defect's charge goes from +1 to −1. (+1/−1) lies 0.79 eV above the valence-band top and 0.79 eV below the conduction-band bottom. It takes more than one electron at once (negative U), and there the charge 0 lies 0.54 eV higher.", "Counting from the valence-band top, the study from r²SCAN+rVV10's energies, in HSE06's gap of 1.4 eV, has (+1/−1) at 0.58 eV. That puts (+1/−1) 0.82 eV below HSE06's conduction-band bottom.", "At a charge of +1, it has 2 In at 2.17 Å, where Se had 2 In at 2.56 Å and 1 Se at 3.06 Å (of which 1 Se is now 3.27 Å away), and lies 1.2 Å off the site. At a charge of −1, it has 2 In at 2.07 to 2.24 Å, where Se had 2 In at 2.56 Å and 1 Se at 3.06 Å (of which 1 Se is now 3.48 Å away), and lies 1.4 Å off the site, and one Se atom has moved 1.3 Å towards the defect's site.", "The remaining notes are on the crystal's structure and ground state.", "Another structure of this formula, one from Alexandria in space group P1 too but with its atoms arranged differently, lies 22 meV per atom below the crystal.", "At its size, the gap in r²SCAN+rVV10 is typically 20 to 40% too narrow, by our tests, and can be under half the real one."]}, "run_times": {"this_property": ["Our DFT code, r²SCAN DFPT permittivity and Born charges with their ground state (8 atoms, 96 k-points, further k-points of its own for the field's response): 89 s on 16 vCPUs (AMD EPYC).", "Our DFT code, RPA@r²SCAN dielectric matrix at one q-point with its ground state (8 atoms, 2 k-points, 958 empty bands, 150 eV screening cutoff): 24 s on 16 vCPUs (Intel Xeon).", "Our DFT code, DD-RSH-CAM single point (8 atoms, 72 k-points): 6.5 min on 16 vCPUs (Intel Xeon).", "Our DFT code, DD-RSH-CAM's screened stand-in single point with band energies (8 atoms, 72 k-points, bands at 5 k-points): 5.9 min on 16 vCPUs (Intel Xeon).", "Our DFT code, r²SCAN single point (8 atoms, 48 k-points): 16 s on 4 vCPUs (AMD EPYC).", "Our DFT code, r²SCAN single point (8 atoms, 180 k-points): 14 s on 16 vCPUs (AMD EPYC).", "Our DFT code, r²SCAN single point with band energies (8 atoms, 96 k-points, bands at 298 k-points): 22 s on 16 vCPUs (AMD EPYC).", "Our DFT code, r²SCAN single point with band energies (8 atoms, 96 k-points, bands at 22 k-points): 32 s on 4 vCPUs (AMD EPYC).", "Our DFT code, HSE06 single point with band energies (8 atoms, 72 k-points, bands at 5 k-points): 6.3 min on 16 vCPUs (Intel Xeon).", "Our DFT code, r²SCAN single point with band energies (8 atoms, 96 k-points, bands at 4 k-points): 28 s on 4 vCPUs (Intel Xeon).", "Our DFT code, r²SCAN DFPT Γ-point phonons, permittivity and Born charges with their ground state (8 atoms, 96 k-points, further k-points of its own for the field's response): 4.1 min on 16 vCPUs (Intel Xeon).", "pydefect, finite-size charge corrections, 14 runs: 2 to 3 s each on 4 vCPUs, summing to 31 s.", "Its runs, timed or not, include those on the perfect crystal, and the semilocal search for the defect's structures."]}}